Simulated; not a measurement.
{"material": "amorphous Si₉₂Mg₈ oxynitride with 17% N", "nominal_atomic_percent": {"Mg": 2.89, "N": 10.86, "O": 53.03, "Si": 33.22}, "how_its_cells_were_made": "The learned potential PET-MAD-S 1.6 cooled 6 melts of about 101 atoms (starting temperature 4100 to 4500 K) at 90 to 98 K/ps, with its pressure corrected to DFT's, to 45% of their starting temperature, and then to 300 K in a few ps. VASP, in r²SCAN+rVV10 without spin, then relaxed each glass's atoms and volume at 0 K. Springs kept the hot anions from pairing. So fast a quench leaves more disorder than a real glass has, and the composition may really crystallise or unmix.", "cell": "Number 4 of 6. One cell's values scatter about the glass's.", "atoms_in_the_cell": {"Mg": 3, "N": 12, "O": 55, "Si": 35}, "structure": {"method": "A learned potential's quench, last relaxed in r²SCAN+rVV10 by our DFT code.", "cubic_cell_side_angstrom": 11.428, "positions_angstrom": {"Mg": [[4.79, 6.21, 3.14], [11.02, 2.58, 1.85], [6.62, 6.45, 11.23]], "N": [[7.23, 2.64, 1.1], [1.44, 4.53, 4.25], [5.56, 10.04, 4.06], [10.81, 2.69, 4.01], [0.6, 0.91, 1.1], [5.51, 1.29, 2.92], [5.33, 7.3, 4.76], [7.04, 8.19, 2.62], [4.95, 6.98, 1.25], [8.3, 6.37, 0.95], [5.5, 10.11, 1.31], [8.38, 4.26, 10.56]], "O": [[0.71, 7.23, 3.89], [7.36, 1.46, 8.19], [9.5, 3.84, 1.3], [2.76, 1.8, 2.48], [10.78, 5.67, 11.17], [6.27, 5.0, 8.71], [7.73, 8.77, 5.24], [4.06, 3.6, 3.71], [2.24, 2.26, 5.28], [2.18, 6.21, 0.0], [4.32, 10.5, 10.49], [4.27, 9.18, 6.28], [0.45, 9.42, 4.92], [9.88, 10.06, 6.38], [4.13, 6.58, 7.27], [1.63, 5.54, 7.67], [3.11, 8.53, 0.09], [1.39, 0.17, 3.64], [8.34, 1.44, 10.62], [11.18, 4.19, 6.4], [10.04, 0.16, 4.4], [10.38, 2.56, 11.01], [10.7, 10.48, 10.98], [10.07, 8.19, 9.87], [8.73, 8.15, 7.65], [5.57, 4.5, 11.01], [10.58, 6.17, 8.14], [7.49, 0.01, 2.37], [4.49, 6.54, 10.16], [3.41, 0.03, 5.31], [4.53, 3.0, 1.15], [0.16, 3.79, 8.97], [8.25, 6.36, 9.27], [2.87, 10.81, 1.47], [1.74, 10.58, 10.61], [3.73, 4.44, 8.75], [10.06, 7.56, 5.59], [0.59, 1.16, 9.75], [0.57, 5.67, 1.92], [3.47, 4.39, 6.1], [9.95, 1.86, 8.39], [0.21, 8.02, 0.5], [2.9, 9.28, 3.97], [6.35, 8.55, 11.15], [5.79, 2.0, 10.31], [8.26, 2.11, 3.57], [2.5, 7.46, 5.63], [0.72, 0.25, 6.08], [8.41, 3.89, 7.81], [2.95, 6.37, 2.92], [8.9, 1.96, 6.02], [9.14, 8.92, 0.87], [9.68, 7.64, 3.01], [10.37, 5.36, 4.21], [6.78, 10.95, 10.05]], "Si": [[4.15, 7.57, 5.97], [7.19, 1.64, 2.48], [8.55, 7.74, 1.86], [4.24, 2.37, 2.61], [9.05, 8.69, 6.18], [0.61, 6.44, 0.47], [0.14, 4.91, 7.8], [1.85, 0.5, 2.1], [11.26, 4.08, 4.76], [4.07, 10.04, 4.9], [9.3, 5.19, 0.33], [2.81, 3.68, 4.81], [7.86, 4.78, 9.04], [10.39, 8.93, 11.27], [7.05, 1.09, 9.75], [5.92, 11.02, 2.7], [4.93, 5.07, 9.59], [5.82, 2.98, 0.2], [9.54, 1.73, 4.52], [6.45, 8.51, 4.25], [3.63, 7.02, 0.11], [8.65, 2.28, 7.56], [10.99, 2.37, 9.51], [10.46, 6.94, 4.19], [9.5, 7.23, 8.73], [8.73, 2.82, 0.03], [5.8, 10.13, 11.02], [11.0, 10.73, 5.41], [0.51, 0.13, 11.02], [1.54, 5.84, 3.2], [1.69, 8.44, 4.63], [5.84, 8.42, 1.39], [1.94, 0.7, 5.07], [3.03, 10.13, 11.42], [3.19, 5.25, 7.43]]}}, "density": {"method": "The volume that VASP's r²SCAN+rVV10 gave after the learned potential's quench.", "known_error": "It was 4% from the measured density (root mean square) in 45 oxide glasses and dense films.", "g_per_cm3": 2.34}, "thermal_conductivity": {"method": "Calculated by the harmonic theory of Allen and Feldman, in r²SCAN+rVV10 without spin, by our plane-wave PAW DFT code. That relaxed the cell's atoms again at its volume, to 0.003 eV/Å, and found its force constants by perturbation theory, at 500 eV and Γ. They were interpolated to 4×4×4 wavevectors, with the long-ranged forces of the Born charges. A mode's diffusivity sums its couplings to the others by the heat flux, and we gave that sum's delta function a Gaussian's standard deviation of 1.5 meV, which is four spacings of the lower half of the modes. The modes have Bose–Einstein statistics, and the structure is frozen at every temperature. Anharmonicity, the long free paths of sound waves, any electrons' heat and a film's interfaces are left out.", "known_error": "It usually reads low, and it failed its check on films. For about 55 bulk oxide glasses at room temperature, it gave a median 0.8 of the measured value, and 0.65 to 1.1 for eight in ten. About a quarter of those were measured as diffusivities, which we multiplied by our own heat capacities. For 19 oxide and nitride films the median was 0.8 too, but that range was 0.5 to 1.6, and it predicted the changes between one laboratory's films no better than assuming none. In–Zn and In–Ga–Zn oxides read 0.45 to 0.75, and no oxide of Hf or Zr could be checked. Other temperatures are nearly unchecked, and the cold values can be much lower still, as Si₃N₄'s was at 100 K.", "at_300_k_w_per_m_k": 0.944, "along_x_y_and_z_at_300_k_w_per_m_k": [1.08, 0.919, 0.838], "by_temperature_w_per_m_k": {"100 K": 0.43, "150 K": 0.624, "200 K": 0.764, "250 K": 0.866, "300 K": 0.944, "400 K": 1.05, "500 K": 1.12, "600 K": 1.16}}, "dielectric_response": {"method": "Perturbation theory in r²SCAN+rVV10 by our DFT code, on a shifted 2×2×2 mesh, with the ions' part from the harmonic modes at Γ. One soft mode can dominate that part in a cell.", "known_error": "These weren't themselves checked against measurements. In 356 oxide cells both constants were a median 2% above those of a method in VASP, whose static constant erred by about 25% against measured oxides. That one was 1.6 to 1.8 times too high for five of nine films with much La or Zr, and only 0.4 to 0.6 of the four highest measured constants, those of Nb₂O₅, SrTa₂O₆, LaLuO₃ and a bismuth borate.", "electronic_dielectric_constant": 2.4, "static_dielectric_constant": 4.83, "mean_born_charges_e": {"Mg": 1.95, "N": -1.99, "O": -1.68, "Si": 3.15}}, "run_times": ["r²SCAN+rVV10 relaxation, perturbation theory with a field and Allen–Feldman sums in our DFT code (105 atoms): 543 s on 16 vCPUs (AMD EPYC)."]}